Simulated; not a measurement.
{"formula": "Sc4SnBiO", "space_group": "Cmcm", "property": "magnetic ground state among collinear orders", "method": {"name": "r²SCAN", "program": "dft", "known_error": "On metals with no moment on V to Ni or in an f shell in our tests, it told rightly whether a magnet has a net moment or is an antiferromagnet in 4 of 7, gave moments to 7 of 18 that have no magnetic order, and made weak magnets' moments several times too large. Its competing phases and elements may have used any of our builds. Put on one zero, their energies agreed within 0.13 meV per atom in nine of ten, but about one magnetic run in fifty ended in another state."}, "notes": ["The moments are spins alone, and a site's is that within a sphere whose radius is about 0.4 of its atom's shortest bond.", "A label such as Sc1 counts that element's sites, in the structure's order.", "The polarisation is averaged over about 0.1 eV.", "The values leave out spin–orbit coupling."], "caution": "Some of these results are doubtful; see the notes after them.", "structure": {"cell": {"a": 6.024, "b": 15.925, "c": 6.018}, "sites": [["Sc", "4c", 0, 0.0734, 0.25], ["Sc", "4c", 0, 0.4166, 0.25], ["Sc", "8d", 0.25, 0.25, 0], ["Sn", "4c", 0, 0.8889, 0.25], ["Bi", "4c", 0, 0.6066, 0.25], ["O", "4c", 0, 0.2567, 0.25]], "relaxed_in": "r²SCAN", "starting_structure": "a calculated one from the Alexandria database"}, "values": {"magnetic_order": "ferromagnetic", "kind_of_order_is_decided_in_this_method": false, "net_moment_μB_per_formula_unit": 0.1, "magnetisation_T": 0.008, "site_moments_μB": {"Sc1": 0.13, "Sc2": -0.07}, "spin_polarisation_at_fermi_level_percent": 1, "list_of_orders": [{"order": "parallel spins", "energy_meV_per_magnetic_atom": 0}, {"order": "no moments", "energy_meV_per_magnetic_atom": 2.5}]}, "ground_state": {"method": "r²SCAN", "program": "dft", "energy_above_hull_meV_per_atom": 85}, "notes_on_the_results": {"notes": ["By their coarse meshes of k-points, the list's energies can be several meV off.", "The magnetic order is undecided, since the lowest states are too close to rank with confidence. The values are for one of them. DFT often gives a metal weak moments that the real one lacks, so this one's may not be real.", "No state is clearly lower than this one, of those found from seven collinear starts. The list's distances and energies, per magnetic atom, are from rougher runs with fewer k-points, on the structure relaxed from parallel spins. With the full k-points, and relaxed only where that promised a gain, the best other state lies 0.5 meV per magnetic atom higher. One rougher run, whose opposed spins are slight within the atomic spheres, ended 1.2 meV per magnetic atom above parallel spins, and isn't counted among the other states. The atoms that count as magnetic here are 1/4 of the Sc."]}}